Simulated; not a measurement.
{"formula": "Pr2Cu2O5", "space_group": "Pbam", "property": "relaxed structure and formation energy", "method": {"name": "r²SCAN", "program": "our DFT code", "known_error": "On compounds of trivalent lanthanides with 4f in the core in our tests, it missed measured volumes by 1.5% and five formation enthalpies by 0.1 eV per atom on average. Its competing phases and elements may have used any of our builds. Put on one zero, their energies agreed within 0.13 meV per atom in nine of ten, but about one magnetic run in fifty ended in another state."}, "notes": ["A learned potential took the relaxation's first steps, and DFT finished it. No distortion of lower symmetry was looked for, except any that an order of spins or orbitals brings, so the crystal may be unstable against one.", "The hull is built from a list of measured and predicted phases of these elements, in the same method. Most of those were relaxed by a learned potential and then loosely by DFT, which in a few left the potential's cell as it was.", "A label such as O1 counts that element's sites, in the structure's order.", "The formation energy is relative to double hcp Pr, fcc Cu and O₂ molecules.", "Pr is calculated as trivalent, with its 4f electrons held in the core, so their moment and levels are left out. Its PAW file is pslibrary's, regenerated with an added f projector that was set by agreement with VASP.", "Holding 4f in the core leaves false steps in formation energy from one lanthanide to the next. In our tests against measurement, and relative to La₂O₃, the sesquioxides in plain r²SCAN are bound too weakly by 0.4 eV for each Pr, 0.25 for Nd and 0.1 for Sm, and too strongly by up to 0.1 for Tb to Er and 0.2 for Tm. Gd's and Lu's, with 4f in the valence, are 0.15 and 0.2 too weak on that scale. The steps are smaller in alloys. The energy above the hull mostly cancels these steps. A frozen 4f shell overstates the lanthanides' contraction. In our r²SCAN tests against measured cells, insulators' volumes were typically 2% too large with Pr or Nd and 1 to 2% too small with Dy to Tm, against 0.5% too large with Y, La or Lu. Pr's filled 4f level can really lie above the anions' bands, and narrow the gap greatly. Pr₂O₃'s measured optical gap is 3.9 eV (quoted by Boust et al., arXiv:2110.00400), while in our test HSE06 gave 5.3 with Pr's 4f shell frozen.", "Its gap is called direct or indirect in the zone of the magnetic cell, which is twice as large as the crystal's primitive cell and folds its bands.", "r²SCAN can choose the wrong magnetic order, or give one to a crystal that really has none."], "caution": "Some of these results are doubtful; see the notes after them.", "values": {"formation_energy_eV_per_atom": -2.316, "energy_above_hull_meV_per_atom": 15, "band_gap_eV": 0.92, "gap_is_direct": false, "least_direct_gap_eV": 1.12, "density_g_per_cm3": 7.41, "volume_Å3_per_atom": 12.18, "magnetic_order_without_4f_moments": "antiferromagnetic", "kind_of_order_is_decided_in_this_method": true, "net_moment_without_4f_moments_μB_per_formula_unit": 0.0, "dimensions_of_bonding": 3, "is_polar": false, "nearest_neighbours_Å": {"Cu–O": 1.91, "Pr–O": 2.49}, "neighbours": {"Pr": "9 O at 2.49 to 2.75 Å [1 more O at 3.20 Å]", "Cu": "5 O (4 at 1.91 to 1.99 and 1 at 2.35 Å) [CuO₅ square pyramid]", "O1": "2 Cu at 1.99 Å (180° apart) and 4 Pr at 2.59 Å", "O2": "2 Cu at 1.91 Å (171° apart) and 3 Pr (1 at 2.51, 1 at 2.60 and 1 at 2.63 Å)", "O3": "2 Cu at 1.92 and 2.35 Å and 4 Pr (2 at 2.49 and 2 at 2.75 Å)"}, "shortest_distances_of_other_pairs_Å": {"Cu–Cu": 2.96, "Pr–Cu": 3.24, "Pr–Pr": 3.51}, "lowest_mixture_of_other_formulas": [{"formula": "Pr2CuO4", "space_group": "I4/mmm", "share_of_atoms": 0.778, "formation_energy_eV_per_atom": -2.778, "structure_is_from": "the Materials Project"}, {"formula": "CuO", "space_group": "C2/c", "share_of_atoms": 0.222, "formation_energy_eV_per_atom": -0.771, "structure_is_from": "the Materials Project"}], "energy_above_that_mixture_meV_per_atom": 15}, "structure": {"cell": {"a": 5.634, "b": 10.236, "c": 3.8}, "sites": [["Pr", "4g", 0.1595, 0.147, 0], ["Cu", "4h", 0.1944, 0.4026, 0.5], ["O", "2b", 0, 0, 0.5], ["O", "4g", 0.2215, 0.399, 0], ["O", "4h", 0.0791, 0.7095, 0.5]], "relaxed_in": "r²SCAN", "before_relaxation": {"source": "a calculated one from the Materials Project", "space_group": "Pbam", "cell": {"a": 5.573, "b": 10.349, "c": 3.887}, "sites": [["Pr", "4g", 0.1784, 0.1415, 0], ["Cu", "4h", 0.2012, 0.3986, 0.5], ["O", "2b", 0, 0, 0.5], ["O", "4g", 0.2258, 0.396, 0], ["O", "4h", 0.0806, 0.7088, 0.5]]}}, "notes_on_the_results": {"notes": ["Through its 9 O, Pr shares faces with 5 Pr and 4 Cu, edges with 2 Cu, and corners with 8 Pr and 2 Cu. Through its 5 O, Cu shares faces with 4 Pr, edges with 2 Pr, and corners with 2 Pr and 5 Cu (Cu–O–Cu 160 to 180°).", "Another structure of this formula, one from Alexandria in space group C2/m, lies 7 meV per atom above the crystal.", "Without a U, the gap in r²SCAN of a compound with moments on an open d shell can be several times too narrow."]}, "run_times": {"relaxation_and_ground_state": ["The learned potential PET-OMat, first guess at the structure, which DFT may not use (18 atoms): 8 s on 4 vCPUs (AMD EPYC).", "Our DFT code, r²SCAN single point, 5 runs (18 atoms): from 13 s (120 k-points, light settings) to 42 s (120 k-points, spin-polarised, light settings) on 4 vCPUs (AMD EPYC), summing to 2.4 min.", "Our DFT code, r²SCAN single point, 15 runs (spin-polarised): from 11 s (18 atoms, 144 k-points, light settings) to 52 s (36 atoms, 81 k-points, light settings) on 16 vCPUs (AMD EPYC), summing to 5.6 min.", "Our DFT code, r²SCAN relaxation, 2 runs (spin-polarised): 29 s (18 atoms, 180 k-points, 6 steps) and 41 s (36 atoms, 54 k-points, 5 steps) on 16 vCPUs (AMD EPYC).", "Our DFT code, r²SCAN single point (18 atoms, 40 k-points, spin-polarised): 15 s on 4 vCPUs (AMD EPYC).", "Our DFT code, r²SCAN relaxation (18 atoms, 180 k-points, spin-polarised, 8 steps): 31 s on 16 vCPUs (AMD EPYC).", "Our DFT code, r²SCAN single point with band energies, 2 runs (36 atoms, 90 k-points, spin-polarised): 46 s (bands at 28 k-points) and 76 s (bands at 89 k-points) on 16 vCPUs (AMD EPYC).", "Together these used 2.7 vCPU-hours."]}}